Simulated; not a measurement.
{"step": "Ti(NH)Cl2* → Ti(NH)Cl* + Cl*", "face": "TiN(100)", "about": "Part of a network of reactions for the thermal atomic layer deposition of TiN on itself. The slab was cut from the crystal at rev-vdW-DF2's lattice (a = 4.230 Å), and is 6.4 Å thick, with its lowest 50% of atoms held and N and Ti outermost. In rev-vdW-DF2 it had the lowest surface energy of 6 endings with the film's own formula, of 6 low-index faces that aren't polar, each in its smallest cell. In rev-vdW-DF2's tests of this slab with Cl, CO and an adatom, a finer k-mesh than the energies' moved an energy of adsorption by up to 0.03 eV (1.4%), a wider cell (where the site was the same) by 0.010 eV (0.5%), and more held layers by 0.12 eV (6.2%), where the percentages are of those energies' mean size. Its low work function can bring the program's warning of density in the vacuum, but 7.5 Å more vacuum moved the energies of NH₃, NH₂ and Br by under 0.001 eV (0.1% of their binding). Vibrations are taken on a rigid slab, so by the reduced mass the stretch of a bond to one of its N, other than H's, can be a quarter or more too low.", "method": "Plane-wave PAW DFT in our DFT code. rev-vdW-DF2 made the structures and vibrations, from starts that learned potentials proposed, and r²SCAN+rVV10, optB88-vdW and RPBE are single points on those structures. optB88-vdW is close kin to rev-vdW-DF2, so their agreement shows little, and RPBE has no dispersion, so it binds large fragments too weakly. A star marks what is adsorbed. Each fragment is alone in its cell on a clean face, where a film that grows is crowded and rough. Energies are electronic, with no zero-point energy unless they say so. The slab is Ti48N48, with its lowest 48 atoms held, in a cell of 1.07 nm² by 22.5 Å, with a dipole correction. Its k-mesh is 2×2 shifted for structures and 3×3 for energies, which are extrapolated from a Gaussian smearing of 0.2 eV. Each energy had a search for lower electronic states. rev-vdW-DF2's also tested for a magnet, and the other methods have spin only where it found one. Wavenumbers are with the slab held still, so by the reduced mass the stretch of a bond to one of its atoms is too low, by up to about half where that atom is much the lighter. Reactants and products are each at their lowest found, and apart, from runs that aren't among those timed here. Atoms count as bonded within 1.22 times the sum of their covalent radii plus 0.1 Å, and hollows of different stacking aren't told apart.", "search": "The learned potential PET-MAD began 18 scans and 40 guesses with the bonds half made, and refined the lowest, which it also tried at 24 other places. Another learned potential climbed from 32 copies of the lowest tops. DFT tried 3 of the lowest paths, and a lower one may exist. Moves between sites and conformers are taken to be faster than the step. One calculator jumped between all these structures, which is the likely cause of any warning on its trajectory's energy.", "known_errors": ["Against 15 barriers of small molecules on Ru, Rh, Ir and NiAl, derived from measurements (three are those of functionals that match molecular beams, one of them RPBE), the mean absolute error was 0.41 eV (46% of the mean size) in rev-vdW-DF2, 0.50 (55%) in r²SCAN+rVV10, 0.35 (39%) in optB88-vdW and 0.16 (18%) in RPBE. On average rev-vdW-DF2 put the 7 from the gas 0.56 eV (77%) too low, the 5 splittings on the surface 0.29 eV (31%) too low and the 3 recombinations 0.28 eV (22%) too high. In rev-vdW-DF2, 29 differences between them of over 0.2 eV (0.87 on average) were 58% off, and 86% had the right sign. So rev-vdW-DF2 missed our pass mark (0.2 eV and 25%, with differences under 50% off and 85% right in sign). RPBE met it. Trends between faces are barely tested. No measured case had a halogen, a precursor or a large ligand, or was on Mo or a silicide.", "In all 26 whole reactions that were checked against tabulated enthalpies (of metal halides, carbonyls and RuO₄), all four methods put the way from the gaseous precursor to the film too far uphill, by a mean 1.6 to 1.9 eV a molecule (47% to 57% of the mean size). Their spread doesn't show this error, and how it's shared among the steps is unknown.", "A random 162 steps were searched again on PET-MAD alone, about three times as hard and from another seed. In rev-vdW-DF2 its top was over 0.1 eV lower (about 14% of a typical barrier) in 24, and that much higher in 11. Only 10 of the lower ones were converged saddles that lead to the products, and those were at most 0.5 eV lower.", "As a test of the program alone, VASP made r²SCAN+rVV10 single points on the same structures for 1099 steps of smaller fragments without spin. Its barriers differed from our DFT code's by a mean 0.004 eV (0.6% of their mean size), and by at most 0.03."], "outcome": "The top is a saddle that was converged on DFT's forces, with a negative curvature along its mode. DFT relaxations from its two sides gave the structures before and after it. Those could stop at 0.05 eV/Å, so either may be a shelf and no true minimum.", "top_above_the_reactants_eV": {"rev-vdW-DF2": 1.22, "r²SCAN+rVV10": 1.11, "optB88-vdW": 1.17, "RPBE": 1.19, "range": "0.11 eV, 9% of their mean size (0.11 eV without RPBE)"}, "reaction_energy_eV": {"rev-vdW-DF2": 0.94, "r²SCAN+rVV10": 0.87, "optB88-vdW": 0.88, "RPBE": 0.84, "range": "0.10 eV, 11% of their mean size (0.07 eV without RPBE)", "signs": "agree"}, "rates": {"about": "By transition-state theory, at kT/h over the highest in free energy of the top and the two sides, with no tunnelling, diffusion or count of equivalent paths. Where two fragments meet, a constant is per site, and is to be multiplied by both coverages. The adsorbate's atoms vibrate harmonically on a rigid slab, with imaginary modes and those under 50 cm⁻¹ raised to that, which understates the entropy of what is loosely bound.", "°C": [200, 300, 400], "forward": {"rev-vdW-DF2_zero_point_change_to_the_top_eV": -0.01, "rev-vdW-DF2_prefactor_over_the_top_at_300_°C_per_s": "4.1e+12", "log10_rate_constant_per_s": {"rev-vdW-DF2": [-0.3, 2.0, 3.6], "r²SCAN+rVV10": [0.9, 3.0, 4.4], "optB88-vdW": [0.2, 2.4, 3.9], "RPBE": [0.0, 2.3, 3.8], "range": [1.2, 1.0, 0.8], "range_without_RPBE": [1.2, 1.0, 0.8]}}, "backward": {"rev-vdW-DF2_zero_point_change_to_the_top_eV": 0.0, "rev-vdW-DF2_prefactor_over_the_top_at_300_°C_per_s": "1.9e+12", "log10_rate_constant_per_s": {"rev-vdW-DF2": [9.3, 9.8, 10.2], "r²SCAN+rVV10": [9.8, 10.2, 10.5], "optB88-vdW": [9.2, 9.8, 10.1], "RPBE": [8.5, 9.2, 9.7], "range": [1.3, 1.0, 0.8], "range_without_RPBE": [0.6, 0.4, 0.4]}}}, "in_rev-vdW-DF2": {"apart": {"Ti(NH)Cl2*": "Ti to 1 N and 4 Ti; Cl to 1 Ti (×2); N to 1 Ti", "Ti(NH)Cl*": "Ti to 1 N and 4 Ti; Cl to 1 Ti; N to 1 Ti", "Cl*": "Cl to 1 Ti"}, "along_the_path": {"before": {"eV_against_the_top_on_the_structures_mesh": -1.1, "parting_Ti1–Cl3_Å": 2.32, "bonded": "Ti to 1 N and 4 Ti; Cl to 1 Ti (×2); N to 1 Ti"}, "top": {"eV_against_the_top_on_the_structures_mesh": 0.0, "parting_Ti1–Cl3_Å": 3.51, "bonded": "Ti to 1 N and 4 Ti; Cl to 1 Ti; Cl to 2 Ti; N to 1 Ti"}, "after": {"eV_against_the_top_on_the_structures_mesh": -0.2, "parting_Ti1–Cl3_Å": 4.72, "bonded": "Ti to 1 N and 4 Ti; Cl to 1 Ti (×2); N to 1 Ti"}}, "at_the_top": {"bonds_to_the_slab_Å": {"Ti1–N(s)": [1.92], "Ti1–Ti(s)": [2.81, 2.95, 3.06, 3.09], "Cl2–Ti(s)": [2.67], "Cl3–Ti(s)": [2.59, 2.87], "N4–Ti(s)": [2.05]}, "own_bonds_Å": {"Ti1–Cl2": 2.36, "Ti1–N4": 1.83, "N4–H5": 1.02}, "bader_charge_e": -0.85, "bader_charges_e": {"Ti1": 1.51, "Cl2": -0.71, "Cl3": -0.7, "N4": -1.32, "H5": 0.36}, "work_function_eV": {"clean": 3.17, "with_it": 4.16}, "d_band_centre_of_the_bonded_atoms_when_clean_eV": 0.79, "moment_of_the_cell_μB": 0.85, "largest_move_of_a_slab_atom_Å": 0.23, "wavenumbers_cm-1": "64i 70 80 114 122 147 164 198 275 340 419 451 580 729 3433", "structure_Å": "Ti1 0.00 0.00 1.96; Cl2 -0.50 2.20 2.63; Cl3 3.47 -0.42 2.28; N4 0.21 -1.81 2.10; H5 0.35 -2.61 2.73; Ti(s) -0.53 2.26 -0.04; Ti(s) 2.09 0.51 -0.05; Ti(s) -2.27 -0.32 -0.11; Ti(s) 0.32 -2.05 0.07; N(s) -0.09 0.10 0.04; Ti(s) 4.44 -1.12 -0.01"}}, "run_times": ["a search for a fragment's poses with the learned potential PET-MAD (101 atoms): 287 s on 16 vCPUs (Intel Xeon).", "a search for a step's saddles with the learned potential PET-MAD (101 atoms): 638 s on 16 vCPUs (Intel Xeon).", "rev-vdW-DF2 search for a saddle and its ends in our DFT code, with the learned potential PET-MAD choosing the steps, 2 runs (101 atoms): 632 to 807 s each on 16 vCPUs (AMD EPYC).", "rev-vdW-DF2 relaxation of a slab in our DFT code (96 atoms): 72 s on 16 vCPUs (Intel Xeon).", "rev-vdW-DF2 single point on a slab in our DFT code, with a search for lower electronic states, 2 runs (96 atoms): 50 to 317 s each on 16 vCPUs (AMD EPYC, Intel Xeon).", "r²SCAN+rVV10 single point on a slab in our DFT code, with a search for lower electronic states (96 atoms): 131 s on 16 vCPUs (AMD EPYC).", "optB88-vdW single point on a slab in our DFT code, with a search for lower electronic states (96 atoms): 105 s on 16 vCPUs (Intel Xeon).", "RPBE single point on a slab in our DFT code, with a search for lower electronic states (96 atoms): 47 s on 16 vCPUs (Intel Xeon).", "searches for saddles and their ends with a learned potential, and not DFT (101 atoms): 21 s on one shared H100.", "rev-vdW-DF2 single point on a slab in our DFT code, with a search for lower electronic states (101 atoms): 459 s on 32 vCPUs (Intel Xeon).", "r²SCAN+rVV10 single point on a slab in our DFT code, with a search for lower electronic states (101 atoms): 361 s on 32 vCPUs (Intel Xeon).", "optB88-vdW single point on a slab in our DFT code, with a search for lower electronic states (101 atoms): 302 s on 32 vCPUs (Intel Xeon).", "RPBE single point on a slab in our DFT code, with a search for lower electronic states (101 atoms): 193 s on 32 vCPUs (Intel Xeon).", "rev-vdW-DF2 force constants of an adsorbate by finite differences in our DFT code (101 atoms): 1,473 s on 16 vCPUs (Intel Xeon)."]}